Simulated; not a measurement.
{"formula": "Fe6Rh3N", "space_group": "R-3m", "property": "Mössbauer parameters", "of": {"nucleus": "57Fe"}, "method": {"name": "r²SCAN", "program": "dft", "known_error": ""}, "notes": ["The parameters are for atoms at rest. Velocities are for the γ ray of 14.41 keV. The splitting has the sign of eQVzz, for the excited level's tabulated quadrupole moment Q of +160 mb (Stone, IAEA, INDC(NDS)-0833, 2021). A site's number counts its element's sites in the structure's order.", "The isomer shift is against α-iron, at room temperature, from the density at the nucleus by a straight line that is fitted to the measured shifts of 37 sites. A negative field opposes the moment. The field's orbital and dipolar parts are left out. It isn't given as a value for a metal that is under two thirds Fe or has a platinum metal, since in our tests it was 8 to 20 T too small in FeNi, FePt and FeRh, so a small one can even have the wrong sign.", "The gradients are those of the magnetic state, whose order, uneven filling of the orbitals or slight distortion can give a site a gradient or an asymmetry that the structure's symmetry forbids.", "The remaining notes are on the crystal's structure and ground state.", "r²SCAN can give a metal moments that are too large, or that the real one lacks, and can choose the wrong order."], "caution": "The crystal's structure or ground state is in some doubt; see the notes after the results.", "values": {"sites": {"Fe1": {"isomer_shift_mm_per_s": 0.23, "quadrupole_splitting_mm_per_s": -0.14, "Vzz_1e21_V_per_m2": -0.81, "asymmetry": 0.7, "Vzz_axis": "along c", "contact_hyperfine_field_T": null, "spin_moment_in_atomic_sphere_μB": 2.94}, "Fe2": {"isomer_shift_mm_per_s": 0.17, "quadrupole_splitting_mm_per_s": -0.27, "Vzz_1e21_V_per_m2": -1.57, "asymmetry": 0.36, "Vzz_axis": "at 19° to its shortest bond (to N)", "contact_hyperfine_field_T": null, "spin_moment_in_atomic_sphere_μB": 2.79}}, "mean_isomer_shift_mm_per_s": 0.2}, "structure": {"cell": {"a": 8.019, "c": 13.16}, "sites": [["Fe", "18h", 0.1136, 0.8864, 0.0901], ["Fe", "18h", 0.1125, 0.8875, 0.4134], ["Rh", "18h", 0.1126, 0.8874, 0.7466], ["N", "3a", 0, 0, 0], ["N", "3b", 0, 0, 0.5]], "relaxed_in": "r²SCAN", "starting_structure": "a calculated one from the Alexandria database"}, "ground_state": {"method": "r²SCAN", "program": "dft", "energy_above_hull_meV_per_atom": 182, "magnetic_order": "ferromagnetic"}, "notes_on_the_results": {"notes": ["At Fe1 the calculation gives a contact hyperfine field of −22.6 T.", "At Fe2 the calculation gives a contact hyperfine field of −22.2 T.", "By Löwdin's projections, Fe1's d orbitals hold 6.54 electrons, and dxy + dx²−y² − (dxz + dyz)/2 − dz² is −0.01, with z along the axis of Vzz; Fe2's d orbitals hold 6.60 electrons, and dxy + dx²−y² − (dxz + dyz)/2 − dz² is +0.08, with z along the axis of Vzz. These counts move charge from anions to cations, so they compare only between sites with like neighbours, and to about 0.03 electron. A positive imbalance makes Vzz more positive, but uneven p orbitals, which aren't counted, often outweigh it.", "The remaining notes are on the crystal's structure and ground state.", "The ground state leaves out spin–orbit coupling, which is strong on Rh, and can change or remove the moments, and with them the order and any gap."]}, "run_times": {"this_property": ["r²SCAN single point with electric field gradients, 2 runs (20 atoms, spin-polarised): 69 s (400 k-points) and 6.5 min (832 k-points) on 16 vCPUs (Intel Xeon).", "r²SCAN single point (20 atoms, 400 k-points, spin-polarised): 89 s on 16 vCPUs (Intel Xeon).", "Together these used 2.4 vCPU-hours."]}}